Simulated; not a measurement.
{"formula": "Sc4Rh2Pd", "space_group": "R-3m", "property": "optical response and colour of a metal", "method": {"name": "r²SCAN", "program": "dft", "known_error": "In our tests on 21 metals, its reflectance near 633 nm missed the measured one by 4 percentage points in the median, but by 19 to 28 in copper, TiN and AuAl₂, and in an earlier test by 38 in VN."}, "notes": ["The spectrum is that of independent particles, without local fields or spin–orbit coupling. The free electrons' damping isn't calculated, but taken as 0.1 eV. The transitions between bands are smeared by 0.1 eV, and their lifetimes, which would smooth peaks and dips, are left out.", "A reflectance is a flat surface's at normal incidence, and the colour is that of its mirror reflection in daylight. They and ε are means over polarisations. The film is free-standing and has that mean ε, and the sunlight is AM1.5G. The sphere is far smaller than the wavelength, and a value for a range is a mean over photon energy. The dip is the lowest clear local minimum from 390 to 750 nm, and its place is only rough.", "The lowest plasmon is taken as the first energy at which ε₁ rises through zero with an ε₂ under 2, or under 5 if that zero is sharp. The strongest peak of energy loss can lie far higher. Over 8 eV ε₁ often grazes zero, so the plasmon can be many eV wide, and another zero could have counted. Its energy hasn't been tested against measurement."], "structure": {"cell": {"a": 4.541, "c": 22.188}, "sites": [["Sc", "6c", 0, 0, 0.1279], ["Sc", "6c", 0, 0, 0.3793], ["Rh", "6c", 0, 0, 0.2522], ["Pd", "3a", 0, 0, 0]], "relaxed_in": "r²SCAN", "starting_structure": "a calculated one from the Alexandria database"}, "values": {"unscreened_plasma_energy_of_free_electrons_eV": 4.08, "polarisation_of_plasmon_and_onset": "none, as they are those of the mean ε", "lowest_plasmon_eV": 10.79, "interband_onset_eV": null, "reflectance_percent": {"450 nm": 37, "550 nm": 52, "633 nm": 52, "650 nm": 54}, "permittivity_at_633_nm": {"ε1": -2.1, "ε2": 16}, "dip_in_reflectance": {"wavelength_nm": 410, "reflectance_percent": 35}, "interband_ε2": {"0.5 eV": 32, "0.75 eV": 29, "1 eV": 34, "1.25 eV": 29, "1.5 eV": 24, "2 eV": 15, "3 eV": 8.8, "5 eV": 12}, "plasmonic_quality_−ε1/ε2_at_633_nm": 0.14, "colour_CIELAB": {"L*": 77, "a*": -4, "b*": 14, "C*": 15}, "sunlight_absorbed_by_an_opaque_piece_percent": 45, "daylight_through_a_10_nm_film_percent": 31, "width_of_hyperbolic_range_eV": 0.0, "absorption_of_a_small_sphere_in_water_um2_per_um3": {"400 to 700 nm": 20, "700 to 1350 nm": 5.7}, "mean_interband_ε2_from_800_to_2500_nm": 30}, "ground_state": {"method": "r²SCAN", "program": "dft", "energy_above_hull_meV_per_atom": 36, "magnetic_order": "none"}, "notes_on_the_results": {"notes": ["The mean ε₁ first rises through zero at 0.78 eV, but with an ε₂ of 33 that is too damped to count as a plasmon. The lowest zero that is sharp, or has little loss, is the plasmon at 10.79 eV.", "Up to 8 eV, the mean ε₂ of the transitions between bands has local peaks of 34 at 1.0 eV and 13 at 4.0 eV. It is already over 1 at 0.3 eV, the lowest energy that is looked at, so no onset is given. A clear window, in which it stays under 1 just above the plasmon, is looked for only where the plasmon lies under 5 eV.", "At 633 nm, by axis, ε is −3.3 + 17i across c and 0.13 + 14i along c. Depending on the polarisation, it reflects 55% across c and 47% along c, a contrast of 8 points.", "Between 0.5 and 5 eV, a small sphere of it in water absorbs with its most prominent peak at 2.62 eV, where its cross-section for each volume is 29 μm² per μm³ and ε is −0.33 + 8.2i for the polarisation that absorbs most. By 5 eV that cross-section has risen further, to 43. The sphere's plasmon needs ε₁ near −3.5 and a small ε₂.", "From 4.44 eV to 4.82 eV, ε₁ is negative for one polarisation and positive for another, and that is the widest of several such stretches. But to count as hyperbolic it has to be larger in size than ε₂ in both, and no such range is 0.05 eV wide. Within that stretch it comes nearest at 4.60 eV, where ε is −0.85 + 11i across c and 1.4 + 12i along c."]}, "run_times": {"this_property": ["r²SCAN single point with independent-particle optics (7 atoms, 500 k-points, 123 bands, k·p interpolation between the k-points): 59 s on 4 vCPUs (AMD EPYC)."]}}